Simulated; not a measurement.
{"formula": "FeNi", "space_group": "C2/m", "property": "magnetic ground state among collinear orders", "method": {"name": "r²SCAN", "program": "dft", "known_error": "On metals of V to Ni other than oxides and halides in our tests, it told rightly whether a magnet has a net moment or is an antiferromagnet in 82 of 96, made strong magnets' net moments 14% too large on average, and gave moments to 13 of 22 that have no magnetic order. Its competing phases and elements may have used any of our builds. Put on one zero, their energies agreed within 0.13 meV per atom in nine of ten, but about one magnetic run in fifty ended in another state."}, "notes": ["The moments are spins alone, and a site's is that within a sphere whose radius is about 0.4 of its atom's shortest bond.", "Moments that are too large can reverse the polarisation's sign, as they do in iron.", "r²SCAN puts the magnetic metals Cr, Fe and Co too low in energy beside many of their compounds, so one that has been made can seem unstable, most of all where that element is among its competing phases.", "In our tests r²SCAN made most magnetic metals' net moments too large, a few by over half. A weak moment can be several times too large, and even a large one may not be real."], "caution": "Some of these results are doubtful; see the notes after them.", "values": {"magnetic_order": "ferromagnetic", "kind_of_order_is_decided_in_this_method": true, "net_moment_μB_per_formula_unit": 3.54, "magnetisation_T": 1.84, "site_moments_μB": {"Fe": 2.94, "Ni": 0.78}, "spin_polarisation_at_fermi_level_percent": -64, "list_of_orders": [{"order": "parallel spins", "energy_meV_per_magnetic_atom": 0}, {"order": "spins opposed in none of the Fe–Fe pairs at 2.45 Å, none at 2.61 Å and 1/6 at 3.51 Å", "energy_meV_per_magnetic_atom": 54}, {"order": "spins opposed in none of the Fe–Fe pairs at 2.45 Å, all at 2.61 Å and none at 3.51 Å", "energy_meV_per_magnetic_atom": 94}, {"order": "spins opposed in none of the Fe–Fe pairs at 2.45 Å, none at 2.61 Å and 1/3 at 3.51 Å", "energy_meV_per_magnetic_atom": 103}, {"order": "spins opposed in all of the Fe–Fe pairs at 2.45 Å, none at 2.61 Å and all at 3.51 Å", "energy_meV_per_magnetic_atom": 111}]}, "measured": ["Measured on Fe0.5Ni0.5 (alloy, Fm-3m): ordered moment 2.6 μB (for Fe, neutron diffraction and magnetometry).", "Measured on FeNi (alloy, Fm-3m): ordered moment 0.6 μB (for Ni, neutron diffuse scattering).", "Measured on Fe0.5Ni0.5 (alloy, Fm-3m): ordered moment 2.54 μB (single crystal, for Fe, 300 K, disordered, neutron scattering).", "Measured on Fe0.5Ni0.5 (alloy, Fm-3m): ordered moment 0.78 μB (single crystal, for Ni, 300 K, disordered, neutron scattering).", "Measured on Ni50Fe50 (Fm-3m): saturation magnetisation 1.6 T (nominal composition, typical value).", "Measured on Ni50Fe50 (fcc, Fm-3m): saturation magnetisation 1.6 T.", "Measured on Fe0.5Ni0.5 (alloy, Fm-3m): saturation moment per atom 1.65 μB (magnetisation).", "Measured on Fe0.5Ni0.5 (alloy, Fm-3m): saturation moment per atom 1.69 μB (experimental value quoted from Swartzendruber et al.)."], "structure": {"cell": {"a": 9.332, "b": 2.499, "c": 4.335, "beta": 117.24}, "sites": [["Fe", "4i", 0.1199, 0, 0.2841], ["Ni", "4i", 0.3715, 0, 0.2109]], "relaxed_in": "r²SCAN", "starting_structure": "a calculated one from the Alexandria database"}, "ground_state": {"method": "r²SCAN", "program": "dft", "energy_above_hull_meV_per_atom": 80}, "notes_on_the_results": {"notes": ["By their coarse meshes of k-points, the list's energies can be several meV off.", "The polarisation is averaged over about 0.1 eV, and is negative since it favours the minority spin.", "In a separate calculation of its elastic constants at 0 K, a strain lowered the structure's energy, so it came out mechanically unstable. These values are for it undistorted.", "The crystal lies 80 meV per atom above another structure of this formula, a measured one (COD 9010017) in space group P4/mmm.", "This is the lowest state found from 15 collinear starts. The list's distances and energies, per Fe or Ni atom, are from rougher runs with fewer k-points, on the structure relaxed from parallel spins. With the two compared states relaxed and with the full k-points, the best other state of short period (spins opposed in none of the pairs at 2.45 Å, all at 2.61 Å and none at 3.51 Å) lies 88 meV per Fe or Ni atom higher. An order that turns over less often, as with two layers up and two down, or unevenly, as with one spin in four, lies closer to parallel spins, at +54 meV per Fe or Ni atom in the rougher runs, but isn't counted as the best other state. The list leaves out further states, from +111 up."]}}